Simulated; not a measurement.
{"material": "amorphous ZrO₂ on InGaAs₂", "family": "amorphous insulators on silicon, germanium and other cubic channels", "design": {"channel": "InGaAs2", "host": "Zr", "guest": null, "share": 0.4, "nitrogen": 0}, "what": "one periodic stack of amorphous ZrO₂ and InGaAs₂(001), with two interfaces", "formula": "Ga24In24Zr46As40O104", "method": "A stack is periodic, with two abrupt interfaces on InGaAs₂(001), and has no native oxide, interlayer, hydrogen or fixed charge. Both of the channel's faces end in Ga and In. The insulator has just enough extra anions to take the electrons of the faces' cut bonds. The channel is an unstrained, ordered cell of eight atoms, and not a random alloy. The insulator was melted and quenched between the faces by the learned potential PET-MAD, with every mass set to 25 u, under restraints that keep the channel whole, its back bonds free of anions, the anions apart and the film unpolarised. Then r²SCAN relaxed it for up to about eight steps at one k-point, with the channel's inner planes held, and lined up the two sides by the potentials at their atoms. The insulator's edges are medians over 6 cells of the glass alone, which PET-MAD quenched and r²SCAN relaxed. They are from PBE0 with 1/ε∞ of exact exchange, in one snapshot of PET-MAD's zero-point and 300 K vibrations. The channel's edges are HSE06's at r²SCAN's lattice, with the valence edge raised as spin–orbit coupling raises r²SCAN's. The code is our DFT code, but for the channel's lattice and spin–orbit shift and the glass's ε∞, which are VASP's.", "check_against_measurements": {"summary": "This method failed its check, against internal photoemission from one group on 12 channels and photoemission from seven groups on silicon. Between channels, a change in the insulator's conduction edge over the channel's valence edge was 0.68 eV off (root mean square), where 0.5 was allowed and predicting no change gives 0.70. A change of insulator was 0.69 eV off for electrons, against 0.64, and 0.87 for holes, against 0.92. Without silica, both were about twice as far off as predicting no change. Against internal photoemission, the conduction edges of insulators other than silica lay 0.5 eV too low on silicon, on average, and 0.5 eV too high on germanium. Barriers for holes were 0.7 eV too high on average, and Al₂O₃'s and HfO₂'s on silicon 0.9 to 2.3 eV too high. Nine of the alloy channels weren't compared, SiGe among them. The channel's gap, which the barrier for electrons subtracts, is unchecked, as are the density, the permittivity and the bonds.", "properties": {}}, "caveats": ["The potential feels no long-range field, and it sets where the ions near the interface end up, and so the interface's dipole. Melting eight pairs again in r²SCAN moved their mean barriers by up to 0.7 eV, and the standard errors leave that out.", "A stack has a gap if r²SCAN gives it over 0.3 eV at its one k-point. The others are averaged in, and the mean is unsound if they are the majority.", "By our own rule, a cell is partly crystallised if its cations' strongest Bragg peak is over half a perfect crystal's. Glassy ones have 0.15 to 0.4 of it, and some lie between.", "The hybrid's gaps of these glasses can miss those of real films by about 2 eV either way. Silica's is 9.9 eV against a measured 8.9 (Afanas'ev and Stesmans, 2000)."], "this_stack": {"electron_barrier_ev": 2.604, "hole_barrier_ev": 2.323, "r2scan_gap_at_one_k_point_ev": 1.467}, "mean_of_all_stacks": {"electron_barrier_ev": 2.335, "hole_barrier_ev": 2.592, "percent_with_a_gap": 100.0}, "partly_crystallised": false, "strongest_bragg_peak_of_the_cations": 0.241, "mean_atom_of_the_channel_faces": {"bonds_to_insulator_anions": 2.125, "bonds_to_insulator_cations": 0.062, "bonds_along_the_face": 0.0, "share_with_under_four_bonds": 0.0}, "largest_force_left_ev_angstrom": 0.079, "quench_ps": 13.8, "structure_from_learned_potential": {"lattice_angstrom": [[11.782, 0.0, 0.0], [0.0, 11.782, 0.0], [0.0, 0.0, 31.26]], "sites_fractional": [["Ga", 0.9487, 0.981, 0.4756], ["In", 0.2692, 0.2626, 0.4835], ["Ga", 0.0203, 0.5195, 0.4684], ["In", 0.2447, 0.7579, 0.4617], ["Ga", 0.4743, 0.971, 0.469], ["In", 0.691, 0.1974, 0.4755], ["Ga", 0.4691, 0.4787, 0.468], ["In", 0.7484, 0.7577, 0.4727], ["As", 0.1165, 0.3636, 0.4302], ["As", 0.3741, 0.1238, 0.4278], ["As", 0.0918, 0.8813, 0.4257], ["As", 0.3787, 0.6198, 0.4209], ["As", 0.6084, 0.3643, 0.4276], ["As", 0.8682, 0.1257, 0.4279], ["As", 0.6033, 0.8597, 0.422], ["As", 0.8825, 0.6283, 0.4251], ["Ga", 0.9967, 0.2463, 0.3795], ["In", 0.242, 0.9998, 0.3791], ["Ga", 0.9954, 0.7484, 0.3764], ["In", 0.2406, 0.4901, 0.3773], ["Ga", 0.493, 0.2442, 0.378], ["In", 0.743, 0.9933, 0.3777], ["Ga", 0.4956, 0.7413, 0.3743], ["In", 0.7477, 0.4954, 0.3794], ["As", 0.1151, 0.125, 0.3298], ["As", 0.385, 0.375, 0.3298], ["As", 0.1151, 0.625, 0.3298], ["As", 0.385, 0.875, 0.3298], ["As", 0.6151, 0.125, 0.3298], ["As", 0.885, 0.375, 0.3298], ["As", 0.6151, 0.625, 0.3298], ["As", 0.885, 0.875, 0.3298], ["Ga", 0.0, 0.0, 0.2827], ["In", 0.25, 0.25, 0.2827], ["Ga", 0.0, 0.5, 0.2827], ["In", 0.25, 0.75, 0.2827], ["Ga", 0.5, 0.0, 0.2827], ["In", 0.75, 0.25, 0.2827], ["Ga", 0.5, 0.5, 0.2827], ["In", 0.75, 0.75, 0.2827], ["As", 0.1151, 0.375, 0.2356], ["As", 0.385, 0.125, 0.2356], ["As", 0.1151, 0.875, 0.2356], ["As", 0.385, 0.625, 0.2356], ["As", 0.6151, 0.375, 0.2356], ["As", 0.885, 0.125, 0.2356], ["As", 0.6151, 0.875, 0.2356], ["As", 0.885, 0.625, 0.2356], ["Ga", 0.0, 0.25, 0.1884], ["In", 0.25, 0.0, 0.1884], ["Ga", 0.0, 0.75, 0.1884], ["In", 0.25, 0.5, 0.1884], ["Ga", 0.5, 0.25, 0.1884], ["In", 0.75, 0.0, 0.1884], ["Ga", 0.5, 0.75, 0.1884], ["In", 0.75, 0.5, 0.1884], ["As", 0.1151, 0.125, 0.1413], ["As", 0.385, 0.375, 0.1413], ["As", 0.1151, 0.625, 0.1413], ["As", 0.385, 0.875, 0.1413], ["As", 0.6151, 0.125, 0.1413], ["As", 0.885, 0.375, 0.1413], ["As", 0.6151, 0.625, 0.1413], ["As", 0.885, 0.875, 0.1413], ["Ga", 0.0017, 0.9995, 0.097], ["In", 0.2544, 0.247, 0.0948], ["Ga", 0.0002, 0.502, 0.0938], ["In", 0.2599, 0.7406, 0.094], ["Ga", 0.5052, 0.0034, 0.093], ["In", 0.7532, 0.2472, 0.0908], ["Ga", 0.5086, 0.5041, 0.0902], ["In", 0.7525, 0.7452, 0.0918], ["As", 0.1194, 0.3758, 0.0484], ["As", 0.4033, 0.1419, 0.0466], ["As", 0.1262, 0.8791, 0.053], ["As", 0.3996, 0.6392, 0.0404], ["As", 0.6322, 0.3869, 0.0406], ["As", 0.9091, 0.1274, 0.0475], ["As", 0.6218, 0.8789, 0.0426], ["As", 0.8987, 0.6313, 0.0419], ["Ga", 0.0511, 0.2365, 0.9946], ["In", 0.263, 0.0071, 0.0104], ["Ga", 0.0142, 0.7758, 0.0008], ["In", 0.2697, 0.4871, 0.0055], ["Ga", 0.4919, 0.2901, 0.9948], ["In", 0.7988, 0.9749, 0.006], ["Ga", 0.4856, 0.7992, 0.9893], ["In", 0.7673, 0.5174, 0.9888], ["O", 0.948, 0.511, 0.7001], ["Zr", 0.856, 0.1486, 0.9165], ["O", 0.0372, 0.7638, 0.7259], ["Zr", 0.8551, 0.4943, 0.7639], ["O", 0.0361, 0.5334, 0.8836], ["Zr", 0.0677, 0.1194, 0.5724], ["O", 0.0101, 0.76, 0.8707], ["O", 0.1268, 0.314, 0.9454], ["O", 0.6145, 0.1533, 0.6968], ["O", 0.9343, 0.6923, 0.5653], ["O", 0.7214, 0.662, 0.5266], ["O", 0.9049, 0.1603, 0.8145], ["O", 0.5405, 0.4648, 0.6828], ["Zr", 0.4337, 0.117, 0.7117], ["O", 0.3489, 0.8899, 0.4931], ["Zr", 0.8805, 0.9883, 0.8075], ["O", 0.7749, 0.6253, 0.6442], ["Zr", 0.0866, 0.1513, 0.6875], ["O", 0.1586, 0.1231, 0.9779], ["Zr", 0.9018, 0.3554, 0.6693], ["O", 0.9173, 0.1783, 0.686], ["Zr", 0.6632, 0.8799, 0.6473], ["Zr", 0.8989, 0.6786, 0.6811], ["Zr", 0.813, 0.5539, 0.5674], ["Zr", 0.4592, 0.8233, 0.7199], ["O", 0.3638, 0.8967, 0.973], ["O", 0.5012, 0.5066, 0.9002], ["Zr", 0.5882, 0.6054, 0.6533], ["Zr", 0.9608, 0.8614, 0.5789], ["Zr", 0.3671, 0.9206, 0.9065], ["Zr", 0.1602, 0.6511, 0.9019], ["O", 0.5352, 0.9975, 0.8858], ["O", 0.2048, 0.3339, 0.7811], ["O", 0.1663, 0.1694, 0.6269], ["O", 0.8575, 0.8174, 0.7935], ["O", 0.8232, 0.9048, 0.5006], ["O", 0.2324, 0.5423, 0.9431], ["Zr", 0.6002, 0.1806, 0.6315], ["O", 0.7979, 0.9001, 0.5918], ["O", 0.0465, 0.9367, 0.7954], ["O", 0.5802, 0.8555, 0.7672], ["Zr", 0.2914, 0.8826, 0.5583], ["Zr", 0.3142, 0.6712, 0.6245], ["O", 0.4713, 0.1394, 0.8227], ["O", 0.796, 0.0031, 0.749], ["O", 0.6406, 0.6206, 0.9667], ["O", 0.9929, 0.7756, 0.6375], ["O", 0.9161, 0.263, 0.9606], ["O", 0.0771, 0.3322, 0.6868], ["O", 0.7515, 0.0287, 0.9454], ["Zr", 0.1831, 0.1532, 0.9127], ["O", 0.5225, 0.9505, 0.6803], ["O", 0.594, 0.7605, 0.6133], ["O", 0.4304, 0.2697, 0.7441], ["O", 0.7141, 0.5625, 0.8698], ["O", 0.9482, 0.2224, 0.5828], ["O", 0.401, 0.371, 0.5034], ["O", 0.5804, 0.5286, 0.7666], ["Zr", 0.7038, 0.9326, 0.8922], ["O", 0.0918, 0.753, 0.9495], ["Zr", 0.3513, 0.4465, 0.9055], ["Zr", 0.0194, 0.7425, 0.7912], ["O", 0.4303, 0.1717, 0.6473], ["O", 0.5878, 0.0571, 0.4959], ["O", 0.264, 0.8543, 0.7203], ["O", 0.909, 0.6035, 0.815], ["O", 0.4234, 0.6907, 0.6761], ["O", 0.6935, 0.9534, 0.8283], ["O", 0.9292, 0.8852, 0.9697], ["O", 0.1901, 0.677, 0.6728], ["O", 0.5077, 0.555, 0.5178], ["Zr", 0.0658, 0.2383, 0.8064], ["Zr", 0.7648, 0.1706, 0.7255], ["Zr", 0.3522, 0.2618, 0.8082], ["O", 0.988, 0.3798, 0.7776], ["Zr", 0.5171, 0.1804, 0.8898], ["O", 0.1934, 0.75, 0.8007], ["O", 0.1336, 0.8053, 0.5457], ["O", 0.0598, 0.9742, 0.6117], ["O", 0.8715, 0.2999, 0.8803], ["Zr", 0.0919, 0.6309, 0.5477], ["O", 0.3465, 0.0377, 0.5708], ["O", 0.352, 0.0969, 0.9113], ["O", 0.4013, 0.88, 0.8388], ["O", 0.7577, 0.149, 0.5357], ["O", 0.2882, 0.5055, 0.7263], ["O", 0.4251, 0.4213, 0.8064], ["O", 0.2254, 0.1254, 0.81], ["Zr", 0.5604, 0.6905, 0.5547], ["Zr", 0.8727, 0.6255, 0.878], ["O", 0.1991, 0.1974, 0.5405], ["O", 0.3884, 0.7479, 0.5652], ["O", 0.1845, 0.9649, 0.9064], ["O", 0.0063, 0.0028, 0.5301], ["O", 0.593, 0.2919, 0.5812], ["O", 0.6911, 0.1942, 0.78], ["O", 0.1025, 0.2673, 0.8687], ["Zr", 0.2313, 0.6797, 0.737], ["O", 0.3889, 0.6997, 0.7652], ["Zr", 0.5826, 0.4903, 0.829], ["O", 0.4498, 0.5667, 0.6061], ["O", 0.0742, 0.1434, 0.7526], ["O", 0.089, 0.9837, 0.7025], ["Zr", 0.023, 0.9022, 0.9119], ["O", 0.4128, 0.9943, 0.7572], ["O", 0.3793, 0.3802, 0.9697], ["O", 0.7066, 0.1416, 0.8785], ["O", 0.3551, 0.2921, 0.8754], ["O", 0.1455, 0.6179, 0.4855], ["O", 0.8729, 0.4291, 0.6104], ["O", 0.8002, 0.351, 0.7216], ["O", 0.6171, 0.7512, 0.6971], ["O", 0.3592, 0.3456, 0.5883], ["Zr", 0.9945, 0.3828, 0.9124], ["O", 0.0971, 0.5841, 0.7635], ["Zr", 0.7401, 0.8224, 0.7455], ["Zr", 0.1915, 0.0059, 0.7605], ["O", 0.5514, 0.2232, 0.948], ["Zr", 0.1289, 0.8485, 0.6675], ["O", 0.769, 0.4125, 0.5338], ["O", 0.2, 0.5811, 0.5898], ["O", 0.2632, 0.1153, 0.7115], ["O", 0.2859, 0.767, 0.891], ["O", 0.8093, 0.6558, 0.7379], ["Zr", 0.4538, 0.4493, 0.7383], ["O", 0.8744, 0.5115, 0.9338], ["O", 0.7521, 0.7649, 0.8971], ["O", 0.5944, 0.3225, 0.8555], ["Zr", 0.6955, 0.9787, 0.544], ["O", 0.5199, 0.8035, 0.9292], ["Zr", 0.3144, 0.1887, 0.5977], ["Zr", 0.5225, 0.9763, 0.813], ["O", 0.6304, 0.0295, 0.6055], ["O", 0.8757, 0.965, 0.876], ["Zr", 0.7917, 0.2897, 0.5745], ["O", 0.8032, 0.8468, 0.6848], ["O", 0.7486, 0.425, 0.806], ["O", 0.2594, 0.8414, 0.6229], ["O", 0.2812, 0.5638, 0.862], ["O", 0.516, 0.6583, 0.8441], ["O", 0.7539, 0.2544, 0.6391], ["O", 0.014, 0.0872, 0.9129], ["Zr", 0.4898, 0.4294, 0.5665], ["Zr", 0.6026, 0.6561, 0.9081], ["O", 0.6418, 0.5412, 0.5889], ["Zr", 0.7469, 0.2654, 0.8327], ["O", 0.5942, 0.8488, 0.5297], ["Zr", 0.3559, 0.7085, 0.8315], ["Zr", 0.1262, 0.4328, 0.7379], ["O", 0.9779, 0.5095, 0.5252]]}, "structure_after_r2scan": {"lattice_angstrom": [[11.782, 0.0, 0.0], [0.0, 11.782, 0.0], [0.0, 0.0, 31.26]], "sites_fractional": [["Ga", 0.9452, 0.9856, 0.4759], ["In", 0.2732, 0.2577, 0.483], ["Ga", 0.0223, 0.5183, 0.468], ["In", 0.242, 0.7579, 0.4613], ["Ga", 0.4879, 0.9478, 0.4795], ["In", 0.6879, 0.2017, 0.4746], ["Ga", 0.4653, 0.4822, 0.4668], ["In", 0.7559, 0.7566, 0.471], ["As", 0.1177, 0.3615, 0.4306], ["As", 0.3843, 0.1168, 0.4307], ["As", 0.0905, 0.8845, 0.4259], ["As", 0.3766, 0.6231, 0.4198], ["As", 0.6057, 0.367, 0.4269], ["As", 0.8667, 0.1308, 0.4279], ["As", 0.6056, 0.8578, 0.4227], ["As", 0.8868, 0.6275, 0.424], ["Ga", 0.9972, 0.2471, 0.3792], ["In", 0.2457, 0.0044, 0.3806], ["Ga", 0.998, 0.7508, 0.3761], ["In", 0.2396, 0.4889, 0.3773], ["Ga", 0.4897, 0.2416, 0.3789], ["In", 0.7437, 0.9945, 0.3783], ["Ga", 0.4962, 0.7431, 0.374], ["In", 0.7473, 0.4955, 0.3795], ["As", 0.1151, 0.125, 0.3298], ["As", 0.385, 0.375, 0.3298], ["As", 0.1151, 0.625, 0.3298], ["As", 0.385, 0.875, 0.3298], ["As", 0.6151, 0.125, 0.3298], ["As", 0.885, 0.375, 0.3298], ["As", 0.6151, 0.625, 0.3298], ["As", 0.885, 0.875, 0.3298], ["Ga", 0.0, 0.0, 0.2827], ["In", 0.25, 0.25, 0.2827], ["Ga", 0.0, 0.5, 0.2827], ["In", 0.25, 0.75, 0.2827], ["Ga", 0.5, 0.0, 0.2827], ["In", 0.75, 0.25, 0.2827], ["Ga", 0.5, 0.5, 0.2827], ["In", 0.75, 0.75, 0.2827], ["As", 0.1151, 0.375, 0.2356], ["As", 0.385, 0.125, 0.2356], ["As", 0.1151, 0.875, 0.2356], ["As", 0.385, 0.625, 0.2356], ["As", 0.6151, 0.375, 0.2356], ["As", 0.885, 0.125, 0.2356], ["As", 0.6151, 0.875, 0.2356], ["As", 0.885, 0.625, 0.2356], ["Ga", 0.0, 0.25, 0.1884], ["In", 0.25, 0.0, 0.1884], ["Ga", 0.0, 0.75, 0.1884], ["In", 0.25, 0.5, 0.1884], ["Ga", 0.5, 0.25, 0.1884], ["In", 0.75, 0.0, 0.1884], ["Ga", 0.5, 0.75, 0.1884], ["In", 0.75, 0.5, 0.1884], ["As", 0.1151, 0.125, 0.1413], ["As", 0.385, 0.375, 0.1413], ["As", 0.1151, 0.625, 0.1413], ["As", 0.385, 0.875, 0.1413], ["As", 0.6151, 0.125, 0.1413], ["As", 0.885, 0.375, 0.1413], ["As", 0.6151, 0.625, 0.1413], ["As", 0.885, 0.875, 0.1413], ["Ga", 0.0012, 0.9995, 0.0963], ["In", 0.2547, 0.2466, 0.0947], ["Ga", 0.0001, 0.5012, 0.0941], ["In", 0.2594, 0.7409, 0.0941], ["Ga", 0.5064, 0.0015, 0.0928], ["In", 0.7531, 0.2469, 0.0903], ["Ga", 0.5096, 0.503, 0.0897], ["In", 0.7518, 0.7438, 0.0914], ["As", 0.1165, 0.3737, 0.0489], ["As", 0.4037, 0.1398, 0.0468], ["As", 0.1234, 0.8765, 0.0529], ["As", 0.3964, 0.6359, 0.0402], ["As", 0.6317, 0.3851, 0.0397], ["As", 0.9055, 0.1247, 0.0462], ["As", 0.6157, 0.8728, 0.0421], ["As", 0.8977, 0.6263, 0.0419], ["Ga", 0.0481, 0.2373, 0.9945], ["In", 0.2603, 0.0061, 0.0114], ["Ga", 0.014, 0.7684, 0.001], ["In", 0.2644, 0.4846, 0.0048], ["Ga", 0.4885, 0.2867, 0.9947], ["In", 0.7952, 0.9652, 0.0064], ["Ga", 0.4736, 0.7931, 0.9889], ["In", 0.7702, 0.5112, 0.9869], ["O", 0.9382, 0.5076, 0.6968], ["Zr", 0.8471, 0.1548, 0.9231], ["O", 0.0228, 0.7617, 0.7227], ["Zr", 0.8496, 0.4873, 0.7615], ["O", 0.0359, 0.5266, 0.8803], ["Zr", 0.0612, 0.1269, 0.5725], ["O", 0.0063, 0.7525, 0.8723], ["O", 0.1222, 0.31, 0.9446], ["O", 0.6169, 0.1479, 0.6945], ["O", 0.9256, 0.6968, 0.5634], ["O", 0.7107, 0.6771, 0.5267], ["O", 0.904, 0.1563, 0.8105], ["O", 0.5429, 0.4671, 0.6817], ["Zr", 0.4334, 0.1113, 0.709], ["O", 0.3419, 0.8862, 0.4946], ["Zr", 0.8858, 0.9814, 0.8057], ["O", 0.7668, 0.6327, 0.6396], ["Zr", 0.0819, 0.143, 0.6851], ["O", 0.1592, 0.1245, 0.9795], ["Zr", 0.8996, 0.3506, 0.6664], ["O", 0.9135, 0.1711, 0.6841], ["Zr", 0.6589, 0.8809, 0.6453], ["Zr", 0.8925, 0.674, 0.6785], ["Zr", 0.8027, 0.5632, 0.5676], ["Zr", 0.457, 0.8217, 0.7191], ["O", 0.3577, 0.8967, 0.9729], ["O", 0.5031, 0.4998, 0.9016], ["Zr", 0.5802, 0.6078, 0.6507], ["Zr", 0.9562, 0.8659, 0.5786], ["Zr", 0.363, 0.9143, 0.9057], ["Zr", 0.156, 0.6472, 0.9007], ["O", 0.5348, 0.9903, 0.8861], ["O", 0.2049, 0.3327, 0.7817], ["O", 0.1645, 0.1721, 0.626], ["O", 0.8568, 0.8128, 0.7919], ["O", 0.819, 0.908, 0.5003], ["O", 0.2281, 0.5379, 0.9426], ["Zr", 0.5993, 0.1848, 0.63], ["O", 0.7906, 0.8995, 0.5909], ["O", 0.0499, 0.9287, 0.7931], ["O", 0.5804, 0.8541, 0.7657], ["Zr", 0.2809, 0.8838, 0.559], ["Zr", 0.3061, 0.6682, 0.6235], ["O", 0.4705, 0.1343, 0.8231], ["O", 0.7979, 0.9978, 0.7477], ["O", 0.645, 0.6159, 0.9655], ["O", 0.9889, 0.7739, 0.6359], ["O", 0.9098, 0.2767, 0.9631], ["O", 0.0724, 0.3263, 0.686], ["O", 0.7506, 0.0217, 0.9462], ["Zr", 0.1754, 0.1444, 0.9138], ["O", 0.5145, 0.9499, 0.679], ["O", 0.5814, 0.7661, 0.6111], ["O", 0.4312, 0.2638, 0.743], ["O", 0.7139, 0.5603, 0.8685], ["O", 0.9467, 0.2347, 0.5859], ["O", 0.4009, 0.3726, 0.5024], ["O", 0.592, 0.5137, 0.7664], ["Zr", 0.7076, 0.9338, 0.8899], ["O", 0.0909, 0.7468, 0.9499], ["Zr", 0.3522, 0.4427, 0.9056], ["Zr", 0.0194, 0.736, 0.7866], ["O", 0.4304, 0.1744, 0.646], ["O", 0.5872, 0.0657, 0.4973], ["O", 0.2626, 0.8473, 0.7204], ["O", 0.9102, 0.5999, 0.8115], ["O", 0.4148, 0.6884, 0.6762], ["O", 0.6934, 0.9557, 0.8265], ["O", 0.9245, 0.8755, 0.9715], ["O", 0.185, 0.6712, 0.673], ["O", 0.4988, 0.5616, 0.5164], ["Zr", 0.0658, 0.2347, 0.8045], ["Zr", 0.7649, 0.1639, 0.7252], ["Zr", 0.3535, 0.2584, 0.8075], ["O", 0.9894, 0.3778, 0.7755], ["Zr", 0.5142, 0.1744, 0.8897], ["O", 0.1937, 0.7363, 0.7987], ["O", 0.1219, 0.8093, 0.5465], ["O", 0.0483, 0.9834, 0.6128], ["O", 0.8721, 0.2907, 0.8806], ["Zr", 0.0838, 0.6327, 0.5472], ["O", 0.342, 0.036, 0.5714], ["O", 0.3462, 0.0904, 0.9103], ["O", 0.4028, 0.8731, 0.8383], ["O", 0.7601, 0.1525, 0.5352], ["O", 0.2923, 0.4971, 0.7256], ["O", 0.427, 0.4177, 0.8047], ["O", 0.2279, 0.1219, 0.8072], ["Zr", 0.5485, 0.6984, 0.5524], ["Zr", 0.8735, 0.6217, 0.8747], ["O", 0.196, 0.1985, 0.5401], ["O", 0.3764, 0.7468, 0.5646], ["O", 0.1737, 0.962, 0.9067], ["O", 0.9991, 0.0088, 0.5308], ["O", 0.5938, 0.2969, 0.5796], ["O", 0.6869, 0.1872, 0.7792], ["O", 0.1008, 0.2517, 0.8679], ["Zr", 0.2399, 0.6702, 0.7353], ["O", 0.3947, 0.6942, 0.7649], ["Zr", 0.5867, 0.4818, 0.8292], ["O", 0.4408, 0.5652, 0.6056], ["O", 0.0768, 0.1422, 0.7506], ["O", 0.089, 0.9783, 0.7029], ["Zr", 0.0149, 0.8974, 0.9133], ["O", 0.4097, 0.9906, 0.7564], ["O", 0.3761, 0.3777, 0.9705], ["O", 0.7066, 0.1366, 0.8805], ["O", 0.3607, 0.29, 0.8746], ["O", 0.1438, 0.62, 0.4858], ["O", 0.8632, 0.4371, 0.6097], ["O", 0.8019, 0.3429, 0.7208], ["O", 0.612, 0.7517, 0.6945], ["O", 0.3591, 0.3455, 0.587], ["Zr", 0.9936, 0.3801, 0.9109], ["O", 0.0978, 0.5806, 0.7579], ["Zr", 0.7397, 0.8194, 0.7436], ["Zr", 0.1963, 0.0039, 0.7585], ["O", 0.5477, 0.2194, 0.9479], ["Zr", 0.1226, 0.841, 0.6686], ["O", 0.7618, 0.4224, 0.533], ["O", 0.1889, 0.5816, 0.5903], ["O", 0.2639, 0.109, 0.7084], ["O", 0.2772, 0.7663, 0.8887], ["O", 0.804, 0.6516, 0.7355], ["Zr", 0.4593, 0.4417, 0.7378], ["O", 0.8766, 0.5112, 0.9317], ["O", 0.7452, 0.7649, 0.8957], ["O", 0.596, 0.3155, 0.8553], ["Zr", 0.6951, 0.9866, 0.5433], ["O", 0.5028, 0.789, 0.9297], ["Zr", 0.3115, 0.1893, 0.5967], ["Zr", 0.5218, 0.9723, 0.8121], ["O", 0.628, 0.0333, 0.6044], ["O", 0.8804, 0.9565, 0.8731], ["Zr", 0.7886, 0.2986, 0.573], ["O", 0.7983, 0.8454, 0.6828], ["O", 0.7565, 0.4144, 0.8075], ["O", 0.2497, 0.8387, 0.623], ["O", 0.2831, 0.5603, 0.8628], ["O", 0.5139, 0.6481, 0.8438], ["O", 0.7527, 0.2589, 0.6375], ["O", 0.9993, 0.0837, 0.9208], ["Zr", 0.4864, 0.4315, 0.5643], ["Zr", 0.6014, 0.6532, 0.9076], ["O", 0.6309, 0.5481, 0.5866], ["Zr", 0.7481, 0.2542, 0.8321], ["O", 0.5723, 0.8655, 0.5267], ["Zr", 0.3559, 0.7024, 0.8308], ["Zr", 0.1277, 0.4266, 0.7361], ["O", 0.9747, 0.511, 0.5242]]}, "definitions": "The barrier for holes is the channel's valence edge less the insulator's, and that for electrons is the insulator's conduction edge less the channel's. By our own rule, the glass's valence edge passes over one filled level for every 20 anions, which in oxides usually puts it 0.2 to 0.7 eV under the highest, and with nitrogen can put it further. Its conduction edge passes over up to as many empty levels that are spread over fewer than ten atoms.", "run_times": ["r²SCAN and HSE06 on the channel's crystal in our DFT code (8 atoms): 279 s on 16 vCPUs (AMD EPYC).", "melt, quench and vibrations of the glass with PET-MAD, 6 runs (99 atoms): 888 to 1,535 s each on 4 vCPUs (AMD EPYC, Intel Xeon).", "r²SCAN relaxation of the glass in our DFT code, 6 runs (99 atoms): 70 to 394 s each on 16 vCPUs (AMD EPYC, Intel Xeon).", "levels of the glass in our DFT code, once with HSE06 and twice with dielectric-dependent PBE0, 6 runs (99 atoms): 195 to 486 s each on 16 vCPUs (AMD EPYC, Intel Xeon).", "melt and quench of the insulator on the channel with PET-MAD, 10 runs (238 atoms): 619 to 1,355 s each on 16 vCPUs (AMD EPYC, Intel Xeon).", "r²SCAN relaxation of the stack in our DFT code, 10 runs (238 atoms): 275 to 543 s each on 16 vCPUs (AMD EPYC, Intel Xeon)."]}